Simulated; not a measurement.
{"formula": "YAsS3", "space_group": "Ama2", "property": "large polarons", "method": {"name": "r²SCAN+rVV10, by Fröhlich's model and Feynman's solution of it, from the band masses, the Born charges and the vibrations at Γ, with the response to a field in r²SCAN", "program": "dft", "known_error": "In our tests on six simple semiconductors and halides, the electrons' coupling lay within 20% of the value that follows from measurements in five (listed by Devreese, arXiv:cond-mat/0004497) and was half of it in CuCl (whose measured phonon we took from memory), and holes, edges of d or f bands and compounds of Pb, Bi or Po weren't tested."}, "notes": ["Spin–orbit coupling is left out. Where an edge is made of the levels of As, other than s levels, it can change that carrier's mass severalfold, and the other values change with the mass.", "Masses are in electron masses, at the polar phonons' energy from each band edge, and α is the Fröhlich coupling. The model leaves out short-range forces, which can trap a carrier whatever its α.", "Here k is in the reciprocal vectors of the cell that is given.", "The remaining notes are on the crystal's structure and ground state.", "The gap in r²SCAN+rVV10 is typically 20 to 30% too narrow, by our tests."], "structure": {"cell": {"a": 10.147, "b": 7.558, "c": 7.006}, "sites": [["Y", "4a", 0, 0, 0], ["As", "4b", 0.25, 0.1793, 0.3726], ["S", "4b", 0.25, 0.3858, 0.6089], ["S", "8c", 0.0794, 0.2913, 0.2028]], "relaxed_in": "r²SCAN+rVV10", "starting_structure": "a calculated one from the Alexandria database"}, "values": {"electron_frohlich_coupling": 0.798, "electron_polaron_binding_meV": 29, "electron_polaron_mass_m_e": 0.34, "hole_frohlich_coupling": 1.07, "hole_polaron_binding_meV": 40, "hole_polaron_mass_m_e": 0.67, "mean_longitudinal_polar_phonon_meV": 37}, "ground_state": {"method": "r²SCAN+rVV10", "program": "dft", "energy_above_hull_meV_per_atom": 82, "magnetic_order": "none"}, "notes_on_the_results": {"notes": ["ε∞ is 5.82 and ε₀ is 9.97, and 1/ε∞ − 1/ε₀, as a mean over directions, is 0.0714. The longitudinal polar modes that screen most lie between 19 and 46 meV.", "Electrons, at the zone-boundary point k = (0, 1, 0): the conductivity mass is 0.29, and α uses ⟨√m⟩² = 0.31. Summed over the polar modes, α is 0.80, and with a mean phonon of 36 meV the length √(ħ/2mω) is 18.3 Å. The polaron is bound by 29.4 meV, and its mass is 0.34. By direction and band, the masses run from about 0.19 to 0.71 or more, so one mass stands for them only roughly. Another valley at the zone-boundary point k = (0, 0.5, 0.5), 0.08 eV further from the gap, is left out.", "Holes, at the zone-boundary point k = (0, 1, 0): the conductivity mass is 0.55, and α uses ⟨√m⟩² = 0.57. Summed over the polar modes, α is 1.07, and with a mean phonon of 36 meV the length √(ħ/2mω) is 13.6 Å. The polaron is bound by 39.5 meV, and its mass is 0.67."]}, "run_times": {"this_property": ["r²SCAN+rVV10 finite-difference Γ-point phonons with their ground state (10 atoms, 72 k-points): 60 s on 16 vCPUs (AMD EPYC).", "r²SCAN DFPT permittivity and Born charges with their ground state (10 atoms, 72 k-points, further k-points of its own for the field's response): 30 s on 16 vCPUs (AMD EPYC).", "r²SCAN+rVV10 single point with band energies (10 atoms, 48 k-points, bands at 56 k-points): 9 s on 16 vCPUs (AMD EPYC).", "r²SCAN+rVV10 single point with band energies, 3 runs (10 atoms, 48 k-points): from 8 s (bands at 5 k-points) to 48 s (bands at 15 k-points) on 4 vCPUs, summing to 65 s.", "Together these used 31 vCPU-minutes."]}}